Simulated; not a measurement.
{"formula": "Cu2CdSiSe2S2", "space_group": "C2", "property": "elastic stiffness", "method": {"name": "r²SCAN, from the stresses under strains of about 1% with the atoms relaxed, at 0 K", "program": "dft", "known_error": "In our tests of r²SCAN on semiconductors and insulators without moments, the bulk modulus was typically 6% from the measured one (167 crystals), and the shear modulus 4%, mostly too high (57)."}, "notes": ["The constants are the independent ones, in Voigt's notation, with x along a and y in the plane of a and b.", "The first three moduli are a polycrystal's, as Hill's means of Reuss's and Voigt's bounds, and they give the sound speeds and the Debye temperature. The hydrostatic bulk modulus is a single crystal's, in the limit of zero pressure. The minimum conductivity is Cahill's estimate of what vibrations alone would carry in the same solid fully disordered, at high temperature, and isn't the crystal's.", "An elastically stable crystal can still have unstable vibrations.", "The remaining notes are on the crystal's structure and ground state.", "r²SCAN puts Cu's and Ag's filled d levels too high, so such a compound's gap is typically 0.6 to 1.1 eV too narrow, and can close."], "values": {"bulk_modulus_GPa": 74.0, "shear_modulus_GPa": 28.5, "young_modulus_GPa": 75.8, "poisson_ratio": 0.33, "elastically_stable": true, "elastic_constants_GPa": {"C11": 108, "C12": 62.1, "C13": 47.2, "C22": 101, "C23": 64.5, "C33": 111, "C44": 39.7, "C55": 24.8, "C66": 39.9, "C15": -12.6, "C25": -1.1, "C35": 6.9, "C46": -0.7}, "density_g_per_cm3": 4.92, "hydrostatic_bulk_modulus_GPa": 73.8, "bulk_modulus_bounds_GPa": [73.8, 74.2], "shear_modulus_bounds_GPa": [26.3, 30.7], "universal_anisotropy_index": 0.83, "bulk_over_shear_modulus": 2.6, "young_moduli_along_x_y_z_GPa": [62.6, 50.1, 65.6], "linear_compressibilities_along_x_y_z_per_TPa": [5.3, 3.81, 4.44], "longitudinal_sound_speed_km_per_s": 4.77, "transverse_sound_speed_km_per_s": 2.41, "mean_sound_speed_km_per_s": 2.7, "debye_temperature_K": 293, "minimum_lattice_thermal_conductivity_W_per_m_K": 0.71}, "structure": {"cell": {"a": 11.878, "b": 5.59, "c": 5.598, "beta": 117.18}, "sites": [["Cu", "4c", 0.2504, 0, 0.2791], ["Cd", "2a", 0, 0.4972, 0], ["Si", "2b", 0, 0.018, 0.5], ["Se", "4c", 0.1342, 0.7866, 0.8546], ["S", "4c", 0.1269, 0.2277, 0.4059]], "relaxed_in": "r²SCAN", "starting_structure": "a calculated one from the Open Quantum Materials Database"}, "ground_state": {"method": "r²SCAN", "program": "dft", "energy_above_hull_meV_per_atom": 12, "magnetic_order": "none"}, "run_times": {"this_property": ["r²SCAN relaxation in a fixed cell for the elastic constants, 9 runs (8 atoms, 128 k-points): from 29 s (3 steps) to 1.9 min (5 steps) on 4 vCPUs, summing to 9.3 min."]}}